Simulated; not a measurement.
{"formula": "SrZrN2", "space_group": "I4_1/amd", "property": "effective masses", "method": {"name": "r²SCAN without spin–orbit coupling or phonons, as the bare bands' conductivity masses, averaged over each edge's carriers at 300 K", "program": "The DFT code and BoltzTraP2 26.3.1"}, "notes": ["A carrier's mass is the harmonic mean over directions.", "The distance to the next band is the least at one k-point, among the states within 0.1 eV of the edge.", "Coordinates of k are in the reciprocal axes of the conventional cell."], "caution": "Some of these results are doubtful; see the notes after them.", "structure": {"origin_choice": 2, "cell": {"a": 4.9, "c": 9.833}, "sites": [["Sr", "4a", 0, 0.75, 0.125], ["Zr", "4b", 0, 0.25, 0.375], ["N", "8e", 0, 0.25, 0.1536]], "relaxed_in": "r²SCAN", "starting_structure": "a guess, made by putting other elements into another crystal's structure, and relaxing or resizing it with learned potentials"}, "values": {"electron_mass_mₑ": 0.14, "electron_masses_by_direction_mₑ": {"in the ab plane": 0.1, "along c": 1.6}, "electron_density_of_states_mass_mₑ": 0.22, "effective_density_of_conduction_states_at_300_K_per_cm3": 2.7e+18, "conduction_bottom_at": "Γ", "distance_to_the_next_conduction_band_eV": 2.06, "hole_mass_mₑ": 0.83, "hole_masses_by_direction_mₑ": {"in the ab plane": 1.2, "along c": 0.53}, "hole_density_of_states_mass_mₑ": 2.3, "effective_density_of_valence_states_at_300_K_per_cm3": 9e+19, "valence_top_at": "near k = (0.11, 0.11, 0)", "distance_to_the_next_valence_band_eV": 0.0}, "ground_state": {"method": "r²SCAN", "program": "dft", "energy_above_hull_meV_per_atom": 212, "magnetic_order": "none"}, "notes_on_the_results": {"notes": ["HSE06 puts the valence top near k = (0, 0, 0.26), so the holes' masses may differ from these.", "The gap of these bands, 0.20 eV, is well under HSE06's with spin–orbit coupling, 0.70, so a light band's mass is probably too light.", "The remaining notes are on the crystal's structure and ground state.", "The crystal lies 212 meV per atom above another structure of this formula, one from the Materials Project in space group P4/nmm.", "Another structure of this formula, one from the Materials Project in space group R-3m, lies 208 meV per atom below the crystal.", "In r²SCAN, a gap as narrow as this crystal's is often half the real one, or less."], "on_the_method": {"known_error": "These bands' gap is far from HSE06's, which our tests don't cover, and a light band's mass can then be off by a factor of two or more."}}, "run_times": {"this_property": ["r²SCAN single point with band energies, 3 runs (8 atoms, 200 k-points): from 5 s (bands at 1 k-point) to 17 s (bands at 172 k-points) on 4 vCPUs (AMD EPYC), summing to 28 s.", "r²SCAN single point with band energies, 4 runs (8 atoms, 200 k-points): from 6 s (bands at 248 k-points) to 8 s (bands at 320 k-points) on 16 vCPUs (AMD EPYC), summing to 28 s.", "BoltzTraP2, band interpolation and Boltzmann transport (8 atoms, 6 bands, 693 irreducible k-points): 28 s on 4 vCPUs (AMD EPYC).", "Together these used 11 vCPU-minutes."]}}